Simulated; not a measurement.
{"material": "amorphous SiO₂/largely crystalline HfO₂ with an oxide layer of 50% W and 50% Zr, at 10.9×10¹⁴ cations/cm²", "family": "thinner and thicker dipole layers between amorphous silica and largely crystalline hafnia", "design": {"dopant": "Zr", "codopant": "W", "share": 50, "cations": 12}, "added_cations_1e14_per_cm2": {"W": 5.44, "Zr": 5.44}, "method": "Learned potentials made this structure. NEP89 quenched the two films, and PET-MAD relaxed them, and then, with every mass set to 25 u, melted the middle of the stack at 5000 K, held it at 3200 K for 4.5 ps, cooled it to 1400 K in 9 ps and then to 100 K, and relaxed it. r²SCAN at 500 eV (PAW, Γ point, dipole correction) then relaxed it for up to 12 steps, towards 0.12 eV/Å. Atoms tagged 0 stayed where the potentials put them, and those tagged 2 moved as one body. The undoped stacks' and crystalline oxides' values were calculated beforehand in the DFT code, with the same PAW files. A threshold shift is the vacuum step of a blank, which is the same stack with a layer of HfO₂, less this stack's. The blank's layer has as many cations as this one. What HSE06 adds to the blank is taken from a blank with eight. No cell was tested for whether bonds still join the silica to the hafnia.", "check_against_measurements": "At this dose the method failed its check. With La, Al and Y, mean shifts from the blank were 0.37 V off, where predicting no shift gives 0.29, though the three came out in the measured order. From the stack with no layer, which wasn't the check's zero, they were 0.20 V off. The measured values were interpolated or scaled from other doses, and the other elements and quantities are unchecked at this one. No measured shift was compared for W. No measured shift was compared for Zr.", "limits": "There is no silicon channel, gate metal or fixed charge, and the layer was put at the interface by hand. The potentials have no explicit long-range electrostatics. PET-MAD's energies favour large dipoles more than r²SCAN's do, so it probably exaggerates differences between layers. The slab's free faces can set its gap. The melt's height is fixed by an assumed volume for each oxide, which the added thickness mostly repeats.", "note": "This is one small glass. Its step scatters from glass to glass by 0.6 to 1.2 V, depending on the layer, so only the mean of many is a prediction. A state's shares are as the DFT code divides it among the atoms, and another division would give other shares.", "zero_of_the_shifts": "The blank only adds HfO₂ to HfO₂, which should shift nothing, yet its vacuum step lies 0.41 ± 0.05 V from that of the stack with no layer, for an unknown cause. So the zero of these shifts is unsure by about that much, and those from the blank were mostly more negative than the measured ones. This layer's mean shift is negative from the blank and positive from the stack with no layer, so the calculation doesn't show which way it moves a threshold.", "threshold_shift_of_all_cells_V": {"mean": -0.16, "standard_error": 0.068, "cells": 128, "mean_from_the_stack_with_no_layer": 0.25}, "r2SCAN": {"vacuum_step_hafnia_less_silica_eV": -1.787, "slab_gap_eV": 3.201, "highest_filled_state_shares": {"O": 0.96, "Si": 0.01, "Hf": 0.01, "Zr": 0.01, "W": 0.0}, "lowest_empty_state_shares": {"O": 0.4, "Si": 0.0, "Hf": 0.02, "Zr": 0.02, "W": 0.56}, "threshold_shift_V": -0.052, "largest_force_left_eV_per_angstrom": 0.104, "dopants": {"W": {"effective_coordination_number": 4.57, "oxygen_bond_angstrom": 1.846, "share_of_its_oxygens_on_Si": 0.07, "share_of_its_oxygens_on_Hf": 0.45}, "Zr": {"effective_coordination_number": 5.33, "oxygen_bond_angstrom": 2.072, "share_of_its_oxygens_on_Si": 0.17, "share_of_its_oxygens_on_Hf": 0.4}}, "Si_O_Si_bridges": 44, "oxygens_on_one_Si": 8, "O_O_bonds": 0}, "structure_from_the_learned_potentials": {"cell_angstrom": [10.5, 10.5, 32.0], "elements": "O O O O O Si Si O O O O O O O Si O O Si O O O Si Si Si Si O O Si O O O Si O Si O O O O O O O Si O O O Si O Si O O Si Si O O Si O Si O O Si Si O O O Si O Si O O Si O Si O O O O Hf Hf O Hf Hf O O O O O O O O Hf O O Hf Hf O Hf O Hf Hf O O O Hf O Hf Hf O Hf O Hf O O O O Hf O Hf Hf O Hf O Hf O Hf O O O O O O O O O O O O O O O Hf Hf Hf O O O Zr Zr O O O O W O O O O O O O Zr O O O O O Zr W W O O O O Zr O O W O O O W Zr O O O W O", "tags": "000100001100000111100001011101001111100100100110101111101101001110011110211212212211111222212122211111211222112122121222111211122212112221212112111111111111111111111111111111111111111111", "positions_angstrom": [[8.595, 2.858, 5.438], [7.49, 2.323, 7.748], [4.572, 2.184, 8.032], [5.993, 1.856, 12.883], [8.938, 7.068, 8.689], [7.246, 3.088, 6.339], [4.482, 1.883, 6.443], [7.182, 4.684, 6.621], [7.243, 10.497, 11.545], [5.544, 10.319, 8.795], [0.291, 10.341, 8.102], [3.583, 8.041, 5.986], [9.866, 8.601, 6.396], [5.073, 6.066, 6.55], [10.054, 2.414, 6.04], [8.345, 2.345, 11.825], [9.497, 6.076, 18.267], [5.076, 1.328, 9.306], [3.926, 8.878, 13.089], [5.875, 2.416, 5.759], [7.478, 7.368, 6.588], [3.532, 6.531, 6.59], [8.811, 2.454, 8.67], [4.434, 7.852, 11.938], [6.568, 6.095, 7.124], [8.789, 3.705, 9.728], [3.747, 0.679, 10.076], [1.908, 3.519, 11.371], [2.935, 6.519, 8.11], [1.714, 4.798, 12.378], [10.207, 0.818, 5.702], [3.209, 9.513, 6.573], [2.868, 4.167, 10.188], [8.119, 9.198, 11.253], [8.3, 8.255, 12.561], [0.444, 3.032, 10.847], [8.992, 1.142, 9.546], [2.65, 5.409, 5.776], [6.499, 6.269, 8.745], [6.142, 2.057, 10.264], [4.184, 0.282, 6.198], [2.167, 3.931, 6.317], [1.416, 6.186, 10.09], [8.343, 9.506, 8.215], [10.048, 2.59, 7.65], [7.662, 6.852, 9.705], [4.824, 7.836, 17.246], [9.527, 10.202, 9.112], [7.844, 6.054, 11.105], [0.786, 3.398, 5.614], [2.091, 1.816, 13.8], [4.045, 9.851, 14.375], [9.586, 9.448, 10.55], [4.325, 8.553, 10.487], [1.849, 6.258, 11.683], [2.064, 4.099, 7.952], [4.133, 9.712, 9.407], [8.362, 0.712, 14.129], [1.741, 9.798, 5.978], [9.404, 3.433, 11.25], [8.673, 8.107, 7.42], [3.147, 9.31, 8.176], [9.572, 4.433, 12.516], [2.433, 3.056, 14.793], [7.42, 6.865, 12.498], [3.262, 2.797, 5.912], [2.335, 5.307, 9.022], [7.218, 8.319, 10.223], [7.704, 6.014, 13.804], [6.942, 1.583, 11.613], [1.04, 7.308, 12.598], [0.245, 10.005, 6.512], [3.893, 2.8, 26.496], [3.392, 8.865, 18.977], [1.98, 4.317, 17.22], [1.451, 2.799, 26.556], [9.07, 1.14, 22.364], [2.601, 4.548, 26.13], [9.101, 8.048, 24.542], [6.219, 10.011, 20.888], [0.012, 6.298, 25.032], [9.142, 9.803, 26.492], [10.328, 6.368, 22.902], [6.889, 1.081, 16.69], [9.8, 7.78, 20.848], [1.479, 3.006, 19.287], [9.911, 9.689, 22.931], [9.141, 2.802, 26.494], [6.7, 2.8, 26.549], [2.6, 1.048, 26.13], [6.381, 1.051, 24.731], [7.744, 2.862, 22.577], [7.847, 4.55, 26.123], [3.817, 4.45, 22.37], [1.451, 9.796, 26.555], [0.014, 2.8, 25.026], [9.103, 1.056, 24.538], [0.376, 2.849, 17.536], [0.891, 2.955, 21.213], [2.209, 4.764, 21.153], [4.623, 3.964, 20.573], [5.194, 9.891, 22.864], [2.6, 8.047, 26.132], [2.183, 7.332, 21.734], [1.245, 7.652, 14.508], [5.262, 6.3, 25.022], [6.376, 4.551, 24.732], [7.847, 8.049, 26.124], [7.633, 9.026, 21.959], [3.72, 0.965, 22.464], [3.853, 1.051, 24.544], [6.352, 2.597, 18.849], [6.7, 6.301, 26.547], [3.894, 9.803, 26.501], [3.726, 8.179, 22.467], [3.852, 8.054, 24.545], [0.805, 6.347, 20.832], [7.85, 1.051, 26.121], [1.129, 1.049, 24.74], [0.016, 9.798, 25.025], [4.632, 6.244, 22.86], [8.731, 4.632, 22.419], [1.534, 6.029, 18.974], [5.263, 2.8, 25.023], [7.462, 4.467, 20.652], [7.863, 6.516, 22.603], [10.211, 2.895, 22.945], [1.127, 4.551, 24.744], [1.453, 6.298, 26.562], [3.896, 6.3, 26.498], [2.641, 9.897, 22.336], [6.701, 9.801, 26.55], [2.311, 6.176, 15.397], [9.272, 3.194, 18.538], [9.098, 4.556, 24.539], [3.849, 4.554, 24.542], [9.142, 6.299, 26.503], [5.097, 2.847, 22.853], [1.129, 8.044, 24.743], [0.608, 5.993, 17.084], [5.262, 9.801, 25.026], [6.31, 2.777, 21.052], [5.105, 8.241, 20.906], [6.378, 8.051, 24.733], [1.867, 0.279, 17.558], [9.161, 4.825, 14.406], [6.547, 9.536, 16.756], [6.515, 6.535, 18.786], [1.374, 8.075, 17.126], [10.107, 1.305, 16.552], [7.172, 4.963, 16.838], [2.696, 9.287, 17.372], [5.538, 10.087, 14.956], [5.112, 5.615, 14.967], [0.572, 1.338, 14.088], [3.785, 2.686, 18.199], [4.922, 1.067, 20.802], [5.855, 7.268, 12.376], [6.871, 7.602, 15.99], [8.137, 4.771, 18.733], [7.545, 1.006, 20.978], [0.312, 9.376, 14.673], [3.982, 6.335, 19.655], [2.453, 2.307, 12.28], [4.44, 5.193, 17.393], [3.367, 4.524, 15.673], [9.01, 7.972, 22.458], [5.093, 7.581, 19.148], [3.109, 9.031, 15.48], [4.621, 0.183, 17.436], [10.397, 1.279, 20.972], [7.912, 3.362, 14.792], [6.709, 1.895, 14.72], [6.352, 9.297, 18.927], [5.124, 2.794, 15.932], [5.883, 6.157, 16.473], [8.598, 9.667, 16.212], [10.232, 6.624, 15.216], [10.24, 4.273, 16.216], [9.711, 0.213, 15.177], [3.056, 4.487, 19.11], [3.42, 6.617, 11.849], [3.228, 0.694, 14.113], [10.107, 4.614, 20.935], [5.252, 1.912, 17.563], [2.517, 2.58, 22.352]]}, "structure_after_r2SCAN": {"cell_angstrom": [10.5, 10.5, 32.0], "elements": "O O O O O Si Si O O O O O O O Si O O Si O O O Si Si Si Si O O Si O O O Si O Si O O O O O O O Si O O O Si O Si O O Si Si O O Si O Si O O Si Si O O O Si O Si O O Si O Si O O O O Hf Hf O Hf Hf O O O O O O O O Hf O O Hf Hf O Hf O Hf Hf O O O Hf O Hf Hf O Hf O Hf O O O O Hf O Hf Hf O Hf O Hf O Hf O O O O O O O O O O O O O O O Hf Hf Hf O O O Zr Zr O O O O W O O O O O O O Zr O O O O O Zr W W O O O O Zr O O W O O O W Zr O O O W O", "tags": "000100001100000111100001011101001111100100100110101111101101001110011110211212212211111222212122211111211222112122121222111211122212112221212112111111111111111111111111111111111111111111", "positions_angstrom": [[8.595, 2.858, 5.438], [7.49, 2.323, 7.748], [4.572, 2.184, 8.032], [5.993, 1.889, 12.882], [8.938, 7.068, 8.689], [7.246, 3.088, 6.339], [4.482, 1.883, 6.443], [7.182, 4.684, 6.621], [7.245, 10.523, 11.547], [5.562, 10.33, 8.766], [0.291, 10.341, 8.102], [3.583, 8.041, 5.986], [9.866, 8.601, 6.396], [5.073, 6.066, 6.55], [10.054, 2.414, 6.04], [8.342, 2.378, 11.812], [9.421, 6.161, 18.258], [5.087, 1.327, 9.299], [3.876, 8.93, 12.965], [5.875, 2.416, 5.759], [7.478, 7.368, 6.588], [3.532, 6.531, 6.59], [8.811, 2.454, 8.67], [4.421, 7.853, 11.879], [6.568, 6.095, 7.124], [8.78, 3.723, 9.706], [3.774, 0.661, 10.079], [1.898, 3.53, 11.366], [2.935, 6.519, 8.11], [1.698, 4.812, 12.366], [10.207, 0.818, 5.702], [3.209, 9.513, 6.573], [2.868, 4.172, 10.189], [8.116, 9.223, 11.245], [8.277, 8.288, 12.556], [0.433, 3.045, 10.843], [8.992, 1.144, 9.545], [2.65, 5.409, 5.776], [6.499, 6.269, 8.745], [6.141, 2.07, 10.259], [4.184, 0.282, 6.198], [2.167, 3.931, 6.317], [1.393, 6.178, 10.074], [8.343, 9.506, 8.215], [10.048, 2.59, 7.65], [7.654, 6.87, 9.701], [4.625, 7.861, 17.231], [9.527, 10.202, 9.112], [7.807, 6.082, 11.11], [0.786, 3.398, 5.614], [2.09, 1.799, 13.794], [4.02, 9.828, 14.298], [9.588, 9.455, 10.552], [4.371, 8.518, 10.414], [1.844, 6.266, 11.66], [2.064, 4.099, 7.952], [4.159, 9.711, 9.381], [8.343, 0.795, 14.124], [1.741, 9.798, 5.978], [9.396, 3.462, 11.223], [8.673, 8.107, 7.42], [3.147, 9.31, 8.176], [9.55, 4.507, 12.449], [2.361, 3.038, 14.806], [7.391, 6.908, 12.493], [3.262, 2.797, 5.912], [2.335, 5.307, 9.022], [7.216, 8.343, 10.214], [7.68, 6.084, 13.817], [6.941, 1.606, 11.609], [1.067, 7.342, 12.569], [0.245, 10.005, 6.512], [3.66, 2.869, 26.437], [3.266, 8.905, 18.991], [1.836, 4.372, 17.175], [1.218, 2.868, 26.498], [8.866, 1.202, 22.3], [2.368, 4.617, 26.072], [8.868, 8.117, 24.483], [6.009, 10.07, 20.848], [-0.221, 6.367, 24.973], [8.909, 9.872, 26.434], [10.124, 6.44, 22.832], [6.751, 1.113, 16.639], [9.567, 7.85, 20.772], [1.343, 3.055, 19.248], [9.726, 9.747, 22.868], [8.908, 2.872, 26.436], [6.467, 2.87, 26.49], [2.367, 1.117, 26.071], [6.148, 1.12, 24.672], [7.527, 2.922, 22.536], [7.614, 4.619, 26.065], [3.578, 4.507, 22.316], [1.218, 9.866, 26.496], [-0.219, 2.869, 24.967], [8.87, 1.126, 24.48], [0.246, 2.902, 17.487], [0.669, 3.044, 21.148], [1.957, 4.844, 21.143], [4.377, 3.972, 20.524], [4.971, 9.958, 22.813], [2.367, 8.116, 26.073], [1.962, 7.436, 21.615], [1.294, 7.694, 14.473], [5.029, 6.37, 24.963], [6.144, 4.62, 24.674], [7.614, 8.118, 26.065], [7.433, 9.105, 21.942], [3.488, 1.02, 22.406], [3.62, 1.12, 24.486], [6.138, 2.535, 18.828], [6.468, 6.37, 26.489], [3.661, 9.872, 26.443], [3.506, 8.236, 22.405], [3.619, 8.123, 24.486], [0.598, 6.432, 20.726], [7.617, 1.12, 26.063], [0.896, 1.118, 24.682], [-0.217, 9.867, 24.967], [4.388, 6.302, 22.809], [8.506, 4.692, 22.362], [1.438, 6.092, 18.93], [5.03, 2.869, 24.964], [7.222, 4.515, 20.616], [7.656, 6.581, 22.539], [9.99, 2.991, 22.876], [0.894, 4.62, 24.686], [1.22, 6.367, 26.504], [3.663, 6.37, 26.44], [2.423, 9.952, 22.301], [6.468, 9.87, 26.491], [2.31, 6.147, 15.286], [9.137, 3.216, 18.51], [8.865, 4.625, 24.481], [3.616, 4.623, 24.483], [8.909, 6.369, 26.445], [4.874, 2.911, 22.804], [0.896, 8.114, 24.684], [0.504, 6.043, 17.037], [5.029, 9.87, 24.968], [6.087, 2.817, 21.017], [4.958, 8.268, 20.902], [6.145, 8.12, 24.674], [1.833, 0.223, 17.45], [9.168, 4.921, 14.341], [6.478, 9.548, 16.723], [6.318, 6.57, 18.725], [1.382, 8.042, 17.029], [10.11, 1.306, 16.535], [7.063, 4.885, 16.941], [2.702, 9.265, 17.3], [5.509, 9.949, 14.912], [5.079, 5.603, 15.053], [0.589, 1.262, 14.072], [3.597, 2.688, 18.048], [4.702, 1.105, 20.755], [5.826, 7.297, 12.391], [6.832, 7.559, 16.151], [8.093, 4.83, 18.78], [7.33, 1.061, 20.952], [0.169, 9.316, 14.631], [3.831, 6.367, 19.701], [2.43, 2.316, 12.281], [4.306, 5.2, 17.442], [3.31, 4.507, 15.676], [8.812, 8.038, 22.398], [4.896, 7.63, 19.141], [3.025, 9.01, 15.351], [4.493, 0.15, 17.316], [10.177, 1.362, 20.907], [7.894, 3.466, 14.745], [6.701, 2.011, 14.714], [6.184, 9.327, 18.91], [5.059, 2.846, 15.884], [5.819, 6.126, 16.582], [8.506, 9.734, 16.202], [10.247, 6.658, 15.164], [10.098, 4.331, 16.203], [9.672, 0.219, 15.151], [2.9, 4.537, 19.063], [3.422, 6.608, 11.79], [3.287, 0.733, 14.1], [9.843, 4.7, 20.816], [5.088, 1.908, 17.499], [2.287, 2.636, 22.289]]}, "run_times": ["melt and quench of 2 cells with the learned potential PET-MAD, 64 runs (186 atoms): 4,592 to 6,851 s each on 4 vCPUs (AMD EPYC).", "r²SCAN relaxation, 128 runs (186 atoms): 148 to 1,033 s each on 16 vCPUs (AMD EPYC, Intel Xeon).", "HSE06 single point, 4 runs (186 atoms): 611 to 1,264 s each on 16 vCPUs (AMD EPYC, Intel Xeon)."]}